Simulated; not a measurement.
{"formula": "MgAu6Zn5", "space_group": "Immm", "property": "plasma frequency and Fermi velocity", "method": {"name": "r²SCAN", "program": "The DFT code and BoltzTraP2 26.3.1", "known_error": "In our tests on 28 metals, its plasma frequencies missed the measured ones by 13% in the median and were mostly too high, most of all in the magnets Fe and FeSn, at 1.7 and 2.6 times the measured."}, "notes": ["BoltzTraP2 interpolated the bands from 9786 irreducible k-points. The sums over the Fermi surface are at 300 K, without spin–orbit coupling. The plasma frequency is Drude's, unscreened. All electrons are taken to have one mean free path λ, which isn't calculated. Correlations that make electrons heavier are left out."], "values": {"plasma_frequency_eV": 8.22, "rms_fermi_velocity_1e5_m_per_s": 13.4, "resistivity_times_mean_free_path_1e-16_ohm_m2": 10.0, "lowest_plasma_frequency_eV": 7.8, "highest_plasma_frequency_eV": 8.48, "resistivity_times_mean_free_path_along_best_axis_1e-16_ohm_m2": 9.41, "resistivity_times_mean_free_path_along_worst_axis_1e-16_ohm_m2": 11.0}, "structure": {"cell": {"a": 4.458, "b": 6.42, "c": 13.33}, "sites": [["Mg", "2a", 0, 0, 0], ["Au", "4h", 0, 0.2396, 0.5], ["Au", "8l", 0, 0.2549, 0.1709], ["Zn", "2d", 0.5, 0, 0.5], ["Zn", "4i", 0, 0, 0.3327], ["Zn", "4j", 0.5, 0, 0.1596]], "relaxed_in": "r²SCAN", "starting_structure": "a calculated one from the Alexandria database"}, "ground_state": {"method": "r²SCAN", "program": "dft", "energy_above_hull_meV_per_atom": 8, "magnetic_order": "none"}, "notes_on_the_results": {"notes": ["The plasma frequency is 8.48 eV along a, 8.35 along b and 7.80 along c, with a root mean square of 8.22. On their own k-mesh, these sums have 0.23 states per eV and atom at the Fermi level.", "The resistivity times λ is 9.41 × 10⁻¹⁶ Ω m² along a, 9.75 along b and 11.0 along c, with a harmonic mean of 10.0."]}, "run_times": {"this_property": ["r²SCAN single point with band energies, 24 runs (12 atoms, 243 k-points): from 10 s (bands at 188 k-points) to 44 s (bands at 978 k-points) on 16 vCPUs (AMD EPYC), summing to 11 min.", "BoltzTraP2, band interpolation and Boltzmann transport, 4 runs (12 atoms): from 10 s (7 bands, 77 irreducible k-points) to 15 s (8 bands, 1,178 irreducible k-points) on 4 vCPUs (AMD EPYC), summing to 50 s.", "BoltzTraP2, band interpolation and Boltzmann transport, 2 runs (12 atoms, 8 bands): 49 s (3,306 irreducible k-points) and 7.3 min (9,786 irreducible k-points) on 32 vCPUs (AMD EPYC).", "Together these used 7.4 vCPU-hours."]}}